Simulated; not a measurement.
{"film": "amorphous InGaZnO₄", "defect": "one added F", "method": "Plane-wave PAW DFT in our DFT code, at the one k-point (¼, ¼, ¼) and at the film's own fixed lattice. r²SCAN found the structures, with the middle of a smooth cutoff at 330 eV in the searches and then at 540 eV. HSE06, DD-PBE0 and HISS are single points at those structures, at 510 eV. DD-PBE0 has 1/ε∞ = 0.276 of exact exchange, by the film's calculated ε∞, and HISS is a double range-separated hybrid. An even number of electrons was relaxed without spin, and then tested for a lower magnetic state in r²SCAN, but not in the hybrids. \"HSE06, relaxed\" is no single point, but has each structure converged again in HSE06. At each charge DFT relaxed starting structures about the site. Where a first round of those gave a form of the wanted sort, with an even number of electrons, a learned potential proposed more. The lowest form of that sort was taken, which needn't be the lowest in the cell. Where hops were searched, it then settled, step by step, into any lower minimum that it reaches with its charge kept, either over less than 0.2 eV or, if that minimum is no hop away, by a way no higher than its lowest hop. The film wasn't annealed about it. Only the ion F⁻ was searched, between the film's atoms or in the place of an O that it pushes out. The first starts lay within about 3.5 Å of the chosen O, and were followed wherever they relaxed to. A formation energy has the Fermi level at the same method's conduction edge, counts F from ½F₂ at rest, and has Kumagai and Oba's correction for a charge's images. A site that has no such form, as one that traps nothing, has no value. Two sites that lead to one form count once. Each quantity is over the sites that have it in all the methods shown, if there are at least four, and a method that lacks over a fifth of its sites isn't shown. Any groups are by the metals about the defect's anion, or for a level or a filling about the O that was taken out.", "film's_making": "The film is modelled by 8 cubic, periodic and stoichiometric cells of 168 atoms, with no surface and no hydrogen of their own. A learned potential cooled each from a melt, at 10 K/ps from 1,900 to 700 K, at no pressure. r²SCAN relaxed the cells to zero pressure, though a cube keeps a shear stress of about 1 GPa, and aged them: it put a vacancy (neutral, and +2) or a proton at each O, or a hydride beside each metal atom, relaxed, undid that and relaxed again, and kept any form that was over 0.04 eV lower with no O–O or metal–metal bond. A wider search can still find lower ones. A sputtered or ALD film isn't made so, and its structure may differ.", "known_errors": {"levels": "At 30 sites of ten such defects in three compositions, r²SCAN's search was repeated with up to twice the starts and other random shakes. Of their 55 forms, 51 kept their energy within 0.05 eV. The other four differed by 0.3 to 0.5 eV (20 to 35% of r²SCAN's mean gap), two each way, so a search can miss a lower form. In cells four times as large, relaxed again in r²SCAN at the lower cutoff and with no new search, 55 formation energies moved by 0.13 eV, and 39 levels by 0.12 (root mean squares; both about 9% of that gap). Those of charged added O, of two holes and of two trapped electrons moved by up to 0.5. At the same structures, 16 r²SCAN levels differed in VASP by 0.04 eV, and 47 formation energies by 0.08 (root mean squares; 3 and 6% of that gap)."}, "lab_check": {"levels": "No energy or level of this defect in an amorphous film was compared with a measurement, so those and their trends with composition are unchecked. In crystals, the enthalpies of making ZnF₂ and GaF₃ from their metals' oxides and F₂, with O₂ given off, were compared with measured ones, at 298 K and with r²SCAN's harmonic modes. HSE06's were 2.5% off (0.05 eV for each F; a root mean square), within our bar of 0.2 eV, r²SCAN's and DD-PBE0's 3%, and HISS's 6%. HSE06's gap of amorphous InGaZnO₄ is 21% under measured ones, and DD-PBE0's and HISS's are 8 to 9% over."}, "density_g/cm³": 5.84, "sites": "32 in 8 cells, each an O that was chosen at random, apart from its cell's others", "of_which_are_in_a_lower_form_of_their_cell,_to_which_the_defect_led,_and_needn't_be_typical": 6, "of_which_had_their_hops_searched,_and_so_could_settle_lower": 30, "mean_gap_eV": {"r²SCAN": 1.37, "HSE06": 2.49, "DD-PBE0": 3.43, "HISS": 3.39, "HSE06, relaxed": 2.54}, "the formation energy at charge −1, in eV": {"sites": 25, "mean": {"r²SCAN": -3.17, "HSE06": -3.16, "DD-PBE0": -3.61, "HISS": -3.82, "HSE06, relaxed": -3.19}, "standard_deviation": {"r²SCAN": 0.21, "HSE06": 0.25, "DD-PBE0": 0.25, "HISS": 0.3, "HSE06, relaxed": 0.24}, "least": {"r²SCAN": -3.51, "HSE06": -3.54, "DD-PBE0": -4.01, "HISS": -4.3, "HSE06, relaxed": -3.57}, "most": {"r²SCAN": -2.8, "HSE06": -2.71, "DD-PBE0": -3.15, "HISS": -3.28, "HSE06, relaxed": -2.74}, "HSE06's_mean_by_the_metals": {"GaZn": "-3.20 at 5 sites", "In2": "-3.12 at 4 sites", "InZn2": "-3.20 at 3 sites", "Zn3": "-3.17 at 3 sites"}}}